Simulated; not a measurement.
{"formula": "BaRhAuP", "space_group": "P4/nmm", "property": "optical response and colour of a metal", "method": {"name": "r²SCAN", "program": "dft", "known_error": "In our tests on 21 metals, its reflectance near 633 nm missed the measured one by 4 percentage points in the median, but by 19 to 28 in copper, TiN and AuAl₂, and in an earlier test by 38 in VN."}, "notes": ["The spectrum is that of independent particles, without local fields or spin–orbit coupling. The free electrons' damping isn't calculated, but taken as 0.1 eV. The transitions between bands are smeared by 0.1 eV, and their lifetimes, which would smooth peaks and dips, are left out.", "A reflectance is a flat surface's at normal incidence, and the colour is that of its mirror reflection in daylight. They and ε are means over polarisations. The film is free-standing and has that mean ε, and the sunlight is AM1.5G. The sphere is far smaller than the wavelength, and a value for a range is a mean over photon energy. The dip is the lowest clear local minimum from 390 to 750 nm, and its place is only rough.", "r²SCAN puts the filled d bands of Au too high, so any transitions from them begin too low, in a true metal by some tenths of an eV.", "The lowest plasmon is taken as the first energy at which ε₁ rises through zero with an ε₂ under 2, or under 5 if that zero is sharp. The strongest peak of energy loss can lie far higher. Over 8 eV ε₁ often grazes zero, so the plasmon can be many eV wide, and another zero could have counted. Its energy hasn't been tested against measurement."], "values": {"unscreened_plasma_energy_of_free_electrons_eV": 4.01, "least_unscreened_plasma_energy_over_polarisations_eV": 1.89, "polarisation_of_plasmon_and_onset": "across c", "lowest_plasmon_eV": 11.09, "interband_onset_eV": null, "reflectance_percent": {"450 nm": 35, "550 nm": 44, "633 nm": 43, "650 nm": 45}, "permittivity_at_633_nm": {"ε1": -1.1, "ε2": 8.9}, "dip_in_reflectance": {"wavelength_nm": 400, "reflectance_percent": 32}, "interband_ε2": {"0.5 eV": 41, "0.75 eV": 34, "1 eV": 22, "1.25 eV": 26, "1.5 eV": 16, "2 eV": 8.9, "3 eV": 7.0, "5 eV": 5.3}, "plasmonic_quality_−ε1/ε2_at_633_nm": 0.13, "colour_CIELAB": {"L*": 71, "a*": -4, "b*": 9, "C*": 10}, "sunlight_absorbed_by_an_opaque_piece_percent": 48, "daylight_through_a_10_nm_film_percent": 43, "width_of_hyperbolic_range_eV": 0.0, "absorption_of_a_small_sphere_in_water_um2_per_um3": {"400 to 700 nm": 22, "700 to 1350 nm": 7.4}, "mean_interband_ε2_from_800_to_2500_nm": 27}, "structure": {"origin_choice": 2, "cell": {"a": 3.942, "c": 11.638}, "sites": [["Ba", "2c", 0.25, 0.25, 0.2613], ["Rh", "2a", 0.75, 0.25, 0], ["Au", "2b", 0.75, 0.25, 0.5], ["P", "2c", 0.25, 0.25, 0.8884]], "relaxed_in": "r²SCAN", "starting_structure": "a calculated one from the Alexandria database"}, "ground_state": {"method": "r²SCAN", "program": "dft", "energy_above_hull_meV_per_atom": 70, "magnetic_order": "none"}, "notes_on_the_results": {"notes": ["The free electrons' plasma energy is 4.01 eV (4.7 across c and 1.9 along c). The plasmon is given for light polarised across c, where the crystal conducts best. That polarisation's ε₁ first rises through zero at 2.70 eV, but with an ε₂ of 8.1 that is too damped to count as a plasmon. The lowest zero that is sharp, or has little loss, is the plasmon at 11.09 eV.", "Up to 8 eV, the mean ε₂ of the transitions between bands has local peaks of 10 at 3.4 eV and 6.9 at 6.2 eV. For light polarised across c, the ε₂ of the transitions between bands is already over 1 at 0.3 eV, the lowest energy that is looked at, so no onset is given. A clear window, in which it stays under 1 just above the plasmon, is looked for only where the plasmon lies under 5 eV.", "At 633 nm, by axis, ε is −3.7 + 11i across c and 4.0 + 5.2i along c. Depending on the polarisation, it reflects 52% across c and 25% along c, a contrast of 27 points.", "Between 0.5 and 5 eV, a small sphere of it in water absorbs with its most prominent peak at 2.52 eV, where its cross-section for each volume is 27 μm² per μm³ and ε is −2.2 + 7.5i for the polarisation that absorbs most. By 5 eV that cross-section has risen further, to 70. The sphere's plasmon needs ε₁ near −3.5 and a small ε₂.", "From 3.40 eV to 5.86 eV, ε₁ is negative for one polarisation and positive for another, and that is the widest of several such stretches. But to count as hyperbolic it has to be larger in size than ε₂ in both, and no such range is 0.05 eV wide. Within that stretch it comes nearest at 4.02 eV, where ε is −4.4 + 5.9i across c and 4.5 + 6.0i along c."]}, "run_times": {"this_property": ["r²SCAN single point with independent-particle optics (8 atoms, 324 k-points, 162-point k-mesh for the optics, 124 bands, k·p interpolation between the k-points): 65 s on 4 vCPUs (AMD EPYC)."]}}